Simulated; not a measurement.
{"formula": "Ti4GeSi7", "space_group": "I2_12_12_1", "property": "surface energy and work function", "of": {"face": "(0 1 1)", "terminations": ["TiSi2, with TiGeSi at 0.79 Å beneath it as cut", "TiSi2, with TiSi2 at 0.79 Å and TiGeSi at 1.59 Å beneath it as cut"]}, "method": {"name": "r²SCAN on a slab", "program": "dft", "known_error": "In our r²SCAN tests, work functions were 0.2 eV too low on average and up to 0.7 (37 faces of 16 crystals), and five elements' mean surface energies within 21% of measurement; compounds' are untested."}, "notes": ["The surface stress is rough: in our test on one face of a metal, it went from 0.8 to 1.9 N/m with the mesh and the thickness.", "The cut breaks 26.3 Ti–Si (2.54 to 2.80 Å), 11.3 Si–Si (2.51 to 2.82 Å), 7.5 Ti–Ti (3.21 to 3.22 Å), 3.8 Ge–Si (2.58 to 2.84 Å) and 3.8 Ti–Ge (2.56 to 2.76 Å) bonds per nm², for the two new faces together.", "The slab's two sides differ, so its energy and stress are their means, and any pair of numbers is in the order of the terminations.", "The slab is bare and stoichiometric. A learned potential (PET-OMat) chose its cut and starting positions, from which r²SCAN relaxed it, with its middle held. A reconstruction may have been missed, and no other thickness was tried."], "values": {"mean_surface_energy_J_per_m2": 1.96, "work_function_eV": [4.21, 4.14], "mean_tensile_surface_stress_averaged_over_directions_N_per_m": 1.8, "outer_atoms_move_out_from_slab_middle_A": [{"Si": {"least": -0.19, "greatest": 0.07}, "Ti": -0.13}, {"Si": {"least": -0.14, "greatest": 0.08}, "Ti": -0.09}]}, "structure": {"cell": {"a": 8.28, "b": 8.553, "c": 9.618}, "sites": [["Ti", "4a", 0.2494, 0, 0.25], ["Ti", "4b", 0.25, 0.5006, 0], ["Ti", "4c", 0, 0.25, 0.3747], ["Ti", "4c", 0, 0.25, 0.8766], ["Ge", "4a", 0.5862, 0, 0.25], ["Si", "4a", 0.9164, 0, 0.25], ["Si", "8d", 0.0894, 0.0015, 0.0031], ["Si", "8d", 0.1624, 0.2509, 0.1257], ["Si", "8d", 0.1633, 0.2461, 0.6218]], "relaxed_in": "r²SCAN", "starting_structure": "an ordered model of a disordered alloy, made by putting other elements into a structure from the Materials Project or the Crystallography Open Database and relaxing it with the learned potential PET-OMat", "slab": {"atoms": 48, "thickness_A": 12.8, "surface_cell": {"a": 7.65, "b": 7.65, "gamma": 114.5}}}, "ground_state": {"method": "r²SCAN", "program": "dft", "energy_above_hull_meV_per_atom": 45, "magnetic_order": "none"}, "notes_on_the_results": {"notes": ["Another cut of this face gives 1.97 J/m², as the mean of its two sides.", "Another cut of this face gives 1.98 J/m²."]}, "run_times": {"this_property": ["The learned potential PET-OMat, first guess at the structure, which DFT may not use (24 atoms): 13 s on 4 vCPUs (AMD EPYC).", "The learned potential PET-OMat, screening and relaxations of candidate slabs, 4 runs: from 1.7 min (at most 112 atoms, 1 face) to 3.9 min (at most 112 atoms, 13 faces) on 16 vCPUs, summing to 10 min.", "r²SCAN relaxation in a fixed cell, 6 runs (cell with vacuum): from 65 s (48 atoms, 25 k-points, 6 steps) to 4.8 min (96 atoms, 15 k-points, 13 steps) on 16 vCPUs (AMD EPYC), summing to 17 min.", "r²SCAN single point, 11 runs: from 59 s (24 atoms, 704 k-points) to 4.4 min (120 atoms, 24 k-points, cell with vacuum) on 16 vCPUs (AMD EPYC), summing to 24 min.", "Together these used 14 vCPU-hours.", "These runs were for 6 cuts of its faces together."]}}